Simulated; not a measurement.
{"formula": "Ta5P3", "space_group": "Pnma", "property": "Bader charges", "method": {"name": "r²SCAN, with Bader's analysis of the density", "program": "our DFT code", "known_error": "In our tests on over 100 crystals, our DFT code's and VASP's mean charges of an element differed by 0.01 e in the median, and by about 0.3 e at most, in perchlorates, where our DFT code's match a calculation with all the electrons."}, "notes": ["Sites are numbered by element in the order of the structure's list, and are given only where an element's atoms differ by 0.05 e or more.", "A Bader charge is not an oxidation state: in a salt it's usually smaller, and in an alloy it also counts how the atoms share the space.", "Our own script averages the atoms' charges, and gives any maximum of the density on a bond between two like atoms of a non-metal or metalloid to those atoms.", "Electrons between the atoms, as in an electride, count as an atom's unless the density has a maximum there.", "The values leave out spin–orbit coupling."], "values": {"mean_charges_e": {"Ta": 0.97, "P": -1.62}, "charges_of_unlike_sites_e": {"Ta1": 0.99, "Ta2": 1.05, "Ta3": 0.74, "Ta4": 1.07, "Ta5": 0.73, "Ta6": 1.07, "Ta7": 1.05, "Ta8": 1.01, "Ta9": 0.98, "Ta10": 1.04, "P1": -1.75, "P2": -1.59, "P3": -1.54, "P4": -1.62, "P5": -1.7, "P6": -1.5}, "mean_basin_volumes_Å3": {"Ta": 14.5, "P": 17.2}}, "structure": {"cell": {"a": 25.36, "b": 3.409, "c": 11.481}, "sites": [["Ta", "4c", 0.0003, 0.25, 0.1061], ["Ta", "4c", 0.0362, 0.25, 0.4176], ["Ta", "4c", 0.0453, 0.25, 0.6938], ["Ta", "4c", 0.1523, 0.25, 0.5601], ["Ta", "4c", 0.177, 0.25, 0.9602], ["Ta", "4c", 0.2388, 0.25, 0.3477], ["Ta", "4c", 0.2751, 0.25, 0.6245], ["Ta", "4c", 0.363, 0.25, 0.8461], ["Ta", "4c", 0.3756, 0.25, 0.2888], ["Ta", "4c", 0.3999, 0.25, 0.5679], ["P", "4c", 0.0733, 0.25, 0.9172], ["P", "4c", 0.1566, 0.25, 0.1883], ["P", "4c", 0.1979, 0.25, 0.7487], ["P", "4c", 0.2794, 0.25, 0.0051], ["P", "4c", 0.4225, 0.25, 0.0522], ["P", "4c", 0.4513, 0.25, 0.7502]], "relaxed_in": "r²SCAN", "starting_structure": "a calculated one from the Materials Project"}, "ground_state": {"method": "r²SCAN", "program": "our DFT code", "energy_above_hull_meV_per_atom": 32, "magnetic_order": "none"}, "run_times": {"this_property": ["Our DFT code, r²SCAN single point with Bader charges (64 atoms, 96 k-points): 2.6 min on 16 vCPUs (AMD EPYC)."]}}